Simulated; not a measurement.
{"formula": "VSeS", "space_group": "P3m1", "property": "one free layer's structure and bands, and the energy to peel it off the crystal", "method": {"name": "r²SCAN+rVV10", "program": "dft", "known_error": "Layers with moments or a Hubbard U are all but untested against measurement, and in our tests of r²SCAN+rVV10 on others its exfoliation energies lay within the wide scatter of measurements for three crystals and 35% under the one measurement for a fourth, and of gapless layers only graphene has been compared, whose work function it put 0.3 eV too low."}, "notes": ["The layer is polar, so its work functions are for its lower face and then its upper one, by the heights in its structure.", "The layer's values leave out spin–orbit coupling.", "The free layer keeps the order of spins that it has within the crystal, and no other was tried.", "r²SCAN can give a metal moments that the real one lacks, so the layer's may be false, and so may the bands that it has with them.", "The shortest contact between the crystal's layers is Se–S.", "The layer was relaxed with about 14 Å of vacuum between its images, keeping its symmetry, and wasn't tested for distortions or unstable vibrations. Its cell is converged to about 0.3% by its stress, with any steps made between relaxations in fixed cells.", "The space group and the ground state are the bulk crystal's, as are the sizes of the errors in the later notes, though their warnings about the method hold for the layer too.", "The remaining notes are on the crystal's structure and ground state.", "Without a U, r²SCAN+rVV10 can turn an insulating sulfide or selenide with moments into a metal, as r²SCAN did GaV₄S₈ in our tests, though most such metals had no gap in HSE06 either.", "r²SCAN+rVV10 can give a metal moments that are too large, or that the real one lacks, and can choose the wrong order."], "caution": "Some of these results are doubtful; see the notes after them.", "structure": {"free_layer": {"layer_group_in_its_standard_setting": "p3m1", "cell": {"a": 3.324, "b": 3.324, "gamma": 120.0}, "columns": ["element", "x", "y", "height_Å", "moment_within_its_sphere_μB"], "atoms": [["V", 0.0, 0.0, -0.132, 1.12], ["Se", 0.6667, 0.3333, 1.479, -0.15], ["S", 0.3333, 0.6667, -1.479, -0.07]], "relaxed_in": "r²SCAN+rVV10"}, "bulk_crystal": {"cell": {"a": 3.333, "c": 5.948}, "sites": [["V", "1a", 0, 0, 0], ["Se", "1b", "1/3", "2/3", 0.2694], ["S", "1c", "2/3", "1/3", 0.774]], "relaxed_in": "r²SCAN+rVV10", "starting_structure": "a calculated one from the Alexandria database"}}, "values": {"exfoliation_energy_meV_per_Å2": 23.4, "exfoliation_energy_meV_per_atom": 75, "layer_band_gap_eV": 0.0, "layer_band_overlap_eV": 0.33, "layer_work_function_eV": [5.63, 5.27], "layer_step_in_vacuum_level_eV": 0.36, "layer_magnetic_order": "ferromagnetic", "layer_net_moment_μB_per_formula_unit": 1.05, "layer_thickness_between_outermost_nuclei_Å": 2.96, "layer_strain_when_freed_percent": -0.3, "layer_spacing_in_the_crystal_Å": 5.95, "shortest_contact_between_layers_Å": 3.57}, "ground_state": {"method": "r²SCAN+rVV10", "program": "dft", "energy_above_hull_meV_per_atom": 40, "magnetic_order": "ferromagnetic", "kind_of_order_is_decided_in_this_method": false}, "notes_on_the_results": {"notes": ["The layer's bands overlap only slightly, and the method makes gaps too narrow, so the real layer may have one.", "The remaining notes are on the crystal's structure and ground state.", "The magnetic order is undecided, since the lowest states are too close to rank with confidence."]}, "run_times": {"this_property": ["r²SCAN+rVV10 single point, 6 runs (3 atoms, spin-polarised): from 17 s (289 k-points, cell with vacuum) to 93 s (3,179 k-points) on 4 vCPUs (Intel Xeon), summing to 4.9 min.", "r²SCAN+rVV10 single point (3 atoms, 3,179 k-points, spin-polarised): 24 s on 16 vCPUs (AMD EPYC).", "r²SCAN+rVV10 relaxation in a fixed cell, 3 runs (3 atoms, 289 k-points, spin-polarised, cell with vacuum): from 5 s to 6 s (both of those: 4 steps) on 16 vCPUs, summing to 17 s.", "r²SCAN+rVV10 single point with band energies, 2 runs (3 atoms, 289 k-points, spin-polarised, cell with vacuum): 13 s (bands at 501 k-points) and 17 s (bands at 172 k-points) on 16 vCPUs.", "r²SCAN+rVV10 single point with band energies, 2 runs (3 atoms, 289 k-points, spin-polarised, cell with vacuum): 16 s (bands at 10 k-points) and 26 s (bands at 30 k-points) on 4 vCPUs (Intel Xeon).", "Together these used 41 vCPU-minutes."]}}